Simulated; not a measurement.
{"series": "Permittivity and gap: a (hkl) superlattice of anatase TiO₂ and SnO₂, with 2 and 1 planes of cations in turn, stress-free", "what_changes": "the layers' plane", "about": "These values are gathered from the members' own records, and the series may have further members that aren't given here. A pair of members is compared in the methods that have both. The methods disagree on it if two put it in opposite orders, each by more than any stated margin, and it's otherwise too close to tell if one is within that margin. Signs are counted likewise. A percentage is null where the mean size is within the margin. Agreement between methods doesn't show that they're right.", "quantities": [{"quantity": "1000 over the static permittivity normal to the layers", "methods_and_checks": ["DFT in VASP at 0 K, in small ordered cells, from structures that the learned potential PET-MAD proposed. Each functional has its own relaxations. A ferroelectric cell's permittivity is that of one frozen domain. So a dopant or strain that makes it more polar can lower it here, and yet raise it at room temperature, by bringing the Curie point nearer. No such permittivity has a check against measurements. Of the checks against measurements that bear on such cells, r²SCAN+rVV10 passed 1 and missed 2, as the members' records say. None was of a superlattice."], "members": [{"member": "(001)", "r²SCAN+rVV10": 61.0, "PBEsol": 59.9, "LDA": 62.4}, {"member": "(100)", "r²SCAN+rVV10": 26.6, "PBEsol": 24.6, "LDA": 29.7}], "agreement": {"margin": 0.6, "all methods": {"on_each_member's_sign": {"agree": 2, "disagree": 0}, "on_each_pair's_order": {"agree": 1, "disagree": 0}}, "PBEsol against r²SCAN+rVV10": {"on_each_member's_sign": {"agree": 2, "disagree": 0}, "on_each_pair's_order": {"agree": 1, "disagree": 0}, "mean_difference": -1.55, "mean_absolute_difference_as_percent_of_the_mean_size": 3.5, "mean_absolute_difference_in_changes_between_members_as_percent_of_their_mean_size": 2.6}, "LDA against r²SCAN+rVV10": {"on_each_member's_sign": {"agree": 2, "disagree": 0}, "on_each_pair's_order": {"agree": 1, "disagree": 0}, "mean_difference": 2.25, "mean_absolute_difference_as_percent_of_the_mean_size": 5.1, "mean_absolute_difference_in_changes_between_members_as_percent_of_their_mean_size": 4.9}}}, {"quantity": "1000 over the mean static permittivity", "methods_and_checks": ["DFT in VASP at 0 K, in small ordered cells, from structures that the learned potential PET-MAD proposed. Each functional has its own relaxations. A ferroelectric cell's permittivity is that of one frozen domain. So a dopant or strain that makes it more polar can lower it here, and yet raise it at room temperature, by bringing the Curie point nearer. No such permittivity has a check against measurements. Of the checks against measurements that bear on such cells, r²SCAN+rVV10 passed 1 and missed 2, as the members' records say. None was of a superlattice."], "members": [{"member": "(001)", "r²SCAN+rVV10": 22.2, "PBEsol": 19.5, "LDA": 26.0}, {"member": "(100)", "r²SCAN+rVV10": 26.2, "PBEsol": 23.4, "LDA": 29.4}], "agreement": {"margin": 0.4, "all methods": {"on_each_member's_sign": {"agree": 2, "disagree": 0}, "on_each_pair's_order": {"agree": 1, "disagree": 0}}, "PBEsol against r²SCAN+rVV10": {"on_each_member's_sign": {"agree": 2, "disagree": 0}, "on_each_pair's_order": {"agree": 1, "disagree": 0}, "mean_difference": -2.75, "mean_absolute_difference_as_percent_of_the_mean_size": 11.4, "mean_absolute_difference_in_changes_between_members_as_percent_of_their_mean_size": 2.5}, "LDA against r²SCAN+rVV10": {"on_each_member's_sign": {"agree": 2, "disagree": 0}, "on_each_pair's_order": {"agree": 1, "disagree": 0}, "mean_difference": 3.5, "mean_absolute_difference_as_percent_of_the_mean_size": 14.5, "mean_absolute_difference_in_changes_between_members_as_percent_of_their_mean_size": 15.0}}}, {"quantity": "the permittivity between fields of ±1 MV/cm normal to the layers", "methods_and_checks": ["DFT in VASP at 0 K, in small ordered cells, from structures that the learned potential PET-MAD proposed. Each functional has its own relaxations. Of the checks against measurements that bear on such cells, r²SCAN+rVV10 passed none and missed 1, as the members' records say. None was of a superlattice."], "members": [{"member": "(001)", "r²SCAN+rVV10": 16.4, "PBEsol": 16.7, "LDA": 16.0}, {"member": "(100)", "r²SCAN+rVV10": 37.5, "PBEsol": 40.5, "LDA": 33.6}], "agreement": {"margin": 1.0, "all methods": {"on_each_member's_sign": {"agree": 2, "disagree": 0}, "on_each_pair's_order": {"agree": 1, "disagree": 0}}, "PBEsol against r²SCAN+rVV10": {"on_each_member's_sign": {"agree": 2, "disagree": 0}, "on_each_pair's_order": {"agree": 1, "disagree": 0}, "mean_difference": 1.65, "mean_absolute_difference_as_percent_of_the_mean_size": 6.1, "mean_absolute_difference_in_changes_between_members_as_percent_of_their_mean_size": 12.8}, "LDA against r²SCAN+rVV10": {"on_each_member's_sign": {"agree": 2, "disagree": 0}, "on_each_pair's_order": {"agree": 1, "disagree": 0}, "mean_difference": -2.15, "mean_absolute_difference_as_percent_of_the_mean_size": 8.0, "mean_absolute_difference_in_changes_between_members_as_percent_of_their_mean_size": 16.6}}}, {"quantity": "the gap, in eV", "methods_and_checks": ["DFT in VASP at 0 K, in small ordered cells, from structures that the learned potential PET-MAD proposed. Each functional has its own relaxations, but for the hybrids and any G₀W₀, which are on the r²SCAN+rVV10 structures. Of the checks against measurements that bear on such cells, HSE06 passed 1 and missed none, as the members' records say. None was of a superlattice."], "members": [{"member": "(001)", "r²SCAN+rVV10": 2.6, "PBEsol": 2.22, "LDA": 2.21, "HSE06": 3.75, "dielectric-dependent hybrid": 3.79}, {"member": "(100)", "r²SCAN+rVV10": 2.93, "PBEsol": 2.53, "LDA": 2.54, "HSE06": 4.11, "dielectric-dependent hybrid": 4.18}], "agreement": {"margin": 0.02, "all methods": {"on_each_member's_sign": {"agree": 2, "disagree": 0}, "on_each_pair's_order": {"agree": 1, "disagree": 0}}, "PBEsol against r²SCAN+rVV10": {"on_each_member's_sign": {"agree": 2, "disagree": 0}, "on_each_pair's_order": {"agree": 1, "disagree": 0}, "mean_difference": -0.39, "mean_absolute_difference_as_percent_of_the_mean_size": 14.1, "mean_absolute_difference_in_changes_between_members_as_percent_of_their_mean_size": 6.1}, "LDA against r²SCAN+rVV10": {"on_each_member's_sign": {"agree": 2, "disagree": 0}, "on_each_pair's_order": {"agree": 1, "disagree": 0}, "mean_difference": -0.39, "mean_absolute_difference_as_percent_of_the_mean_size": 14.1, "mean_absolute_difference_in_changes_between_members_as_percent_of_their_mean_size": 0.0}, "HSE06 against r²SCAN+rVV10": {"on_each_member's_sign": {"agree": 2, "disagree": 0}, "on_each_pair's_order": {"agree": 1, "disagree": 0}, "mean_difference": 1.17, "mean_absolute_difference_as_percent_of_the_mean_size": 42.1, "mean_absolute_difference_in_changes_between_members_as_percent_of_their_mean_size": 9.1}, "dielectric-dependent hybrid against r²SCAN+rVV10": {"on_each_member's_sign": {"agree": 2, "disagree": 0}, "on_each_pair's_order": {"agree": 1, "disagree": 0}, "mean_difference": 1.22, "mean_absolute_difference_as_percent_of_the_mean_size": 44.1, "mean_absolute_difference_in_changes_between_members_as_percent_of_their_mean_size": 18.2}}}]}